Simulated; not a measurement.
{"formula": "BiAlTeO6", "space_group": "P312", "property": "Seebeck coefficient against doping and temperature", "of": {"carriers": "holes"}, "method": {"name": "Boltzmann equation at a constant relaxation time, on HSE06's bands with spin–orbit coupling, as our own script fitted them to its levels and r²SCAN's", "program": "The DFT code and BoltzTraP2 26.3.1", "known_error": "In our only tests with gaps over 1 eV in r²SCAN, on three oxides and TiCoSb, whose gaps reach 2.2 eV, it fell short of all 14 measured coefficients, typically by a third."}, "notes": ["BoltzTraP2 interpolated the bands from 176 k-points that symmetry leaves distinct, and misses further points near the edges by about 2 meV.", "Each mass is that of one parabolic band with as many holes and the same conductivity or Seebeck coefficient.", "The values without an axis are for grains of all orientations side by side.", "While one sign of carrier conducts, the coefficient depends on how the relaxation time changes with energy, and not on its length. The second set of values has scattering in proportion to the density of states, which in doped crystals missed measurements by more, nearly always falling short, and sometimes had the wrong sign.", "Doping only moves the Fermi level in the static crystal's bands, which is crude at 10²¹ per cm³. Phonon drag and polarons are left out, and whether the crystal can be so doped or so heated isn't calculated.", "The remaining notes are on the crystal's structure and ground state.", "With spin–orbit coupling a gap in r²SCAN is usually too narrow, so it needn't be nearer the real one than the gap without."], "values": {"net_doping_per_cm3": [1e+18, 1e+19, 1e+20, 1e+21], "seebeck_coefficient_microvolt_per_K": {"300 K": [488, 293, 122, 50], "600 K": [590, 393, 208, 97], "900 K": [665, 467, 277, 135]}, "seebeck_coefficient_with_scattering_by_density_of_states_microvolt_per_K": {"300 K": [433, 241, 80, -5], "600 K": [523, 326, 141, 14], "900 K": [578, 381, 189, 45]}, "seebeck_coefficient_by_axis_microvolt_per_K": {"a": {"300 K": [488, 293, 121, 48], "600 K": [589, 392, 207, 96], "900 K": [663, 466, 276, 134]}, "c": {"300 K": [489, 293, 122, 52], "600 K": [591, 394, 210, 98], "900 K": [666, 469, 279, 136]}}, "conductivity_over_relaxation_time_1e18_per_ohm_m_s": {"300 K": [0.046, 0.46, 4.4, 34], "600 K": [0.042, 0.42, 4.1, 33], "900 K": [0.038, 0.38, 3.7, 31]}, "conductivity_over_relaxation_time_by_axis_1e18_per_ohm_m_s": {"a": {"300 K": [0.036, 0.36, 3.4, 26], "600 K": [0.033, 0.33, 3.2, 25], "900 K": [0.03, 0.29, 2.9, 24]}, "c": {"300 K": [0.066, 0.66, 6.3, 50], "600 K": [0.061, 0.61, 5.9, 49], "900 K": [0.055, 0.55, 5.4, 46]}}, "fermi_level_below_the_valence_band_top_eV": {"300 K": [-0.08, -0.02, 0.07, 0.29], "600 K": [-0.22, -0.1, 0.04, 0.27], "900 K": [-0.39, -0.21, -0.02, 0.24]}, "conductivity_mass_in_electron_masses": {"300 K": [0.61, 0.61, 0.64, 0.83], "600 K": [0.67, 0.67, 0.69, 0.86], "900 K": [0.74, 0.74, 0.76, 0.9]}, "seebeck_mass_in_electron_masses": {"300 K": [0.96, 0.96, 0.99, 1.7], "600 K": [1.1, 1.1, 1.1, 1.7], "900 K": [1.3, 1.3, 1.3, 1.8]}, "highest_power_factor_over_relaxation_time_1e10_W_per_m_K2_s": {"300 K": 8.5, "600 K": 31, "900 K": 57}, "doping_at_that_power_factor_per_cm3": {"300 K": 1e+21, "600 K": 1e+21, "900 K": 1e+21}, "seebeck_coefficient_at_that_power_factor_microvolt_per_K": {"300 K": 50, "600 K": 97, "900 K": 135}, "with_a_coefficient_of_at_least_100_microvolt_per_K": {"highest_power_factor_over_relaxation_time_1e10_W_per_m_K2_s": {"300 K": 6.5, "600 K": 30}, "doping_at_that_power_factor_per_cm3": {"300 K": 9e+19, "600 K": 9e+20}, "seebeck_coefficient_at_that_power_factor_microvolt_per_K": {"300 K": 129, "600 K": 100}}, "gap_of_these_bands_eV": 3.19}, "structure": {"cell": {"a": 5.078, "c": 5.019}, "sites": [["Bi", "1a", 0, 0, 0], ["Al", "1d", "1/3", "2/3", 0.5], ["Te", "1f", "2/3", "1/3", 0.5], ["O", "6l", 0.0024, 0.3749, 0.2893]], "relaxed_in": "r²SCAN", "starting_structure": "a calculated one from the Open Quantum Materials Database"}, "ground_state": {"method": "r²SCAN", "program": "dft", "energy_above_hull_meV_per_atom": 0, "magnetic_order": "none"}, "notes_on_the_results": {"notes": ["The bands are r²SCAN's, corrected by a fit to HSE06's own levels at 47 k-points. Near the edges the fit misses a point that is left out of it by about 2 meV, on average.", "The bands have a gap of 3.19 eV, against a gap of 2.52 eV in r²SCAN with spin–orbit coupling.", "Within 0.3 eV of their top, the valence bands have maxima at a point near k = (0.33, 0.33, 0.17) (2 valleys) and at A (one valley, 0.25 eV lower). Here k is in the reciprocal axes of the conventional cell. Valleys with a barrier of under 15 meV between them count as one.", "The highest power factor is sought among the dopings of 10¹⁷ to 10²¹ per cm³ that give the coefficient the carriers' own sign, and leave the Fermi level within 0.5 eV of the gap. At 300, 600 and 900 K it is still rising at one of those limits. At 300 and 600 K its coefficient is under 100 μV/K in size, so the carriers' own conduction of heat would leave a poor thermoelectric.", "The remaining notes are on the crystal's structure and ground state.", "Without spin–orbit coupling, a wide gap in r²SCAN of an oxide of Bi is typically within about 10% of the measured edge of absorption."]}, "run_times": {"this_property": ["r²SCAN+SOC single point with band energies, 3 runs (9 atoms, 96 k-points): from 7 s (bands at 24 k-points) to 19 s (bands at 111 k-points) on 16 vCPUs (AMD EPYC), summing to 39 s.", "r²SCAN+SOC single point with band energies (9 atoms, 96 k-points, bands at 13 k-points): 20 s on 4 vCPUs (AMD EPYC).", "Gaussian-process model of a hybrid's correction to the bands, 3 runs: 1 to 2 s each on 4 vCPUs (AMD EPYC), summing to 4 s.", "HSE06+SOC single point with band energies, 2 runs (9 atoms, 4×4×4 k-mesh, light settings): 85 s (bands at 15 k-points) and 92 s (bands at 19 k-points) on 16 vCPUs (AMD EPYC).", "BoltzTraP2, band interpolation and Boltzmann transport (9 atoms, 6 bands, 176 irreducible k-points): 8 s on 4 vCPUs (AMD EPYC).", "BoltzTraP2, band interpolation and search for valleys (9 atoms, 6 bands, 176 irreducible k-points): 4 s on 4 vCPUs (AMD EPYC).", "Together these used 60 vCPU-minutes."]}}